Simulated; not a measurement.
{"formula": "DyRu4B4", "space_group": "I4_1/acd", "property": "optical response and colour of a metal", "method": {"name": "r²SCAN", "program": "our DFT code", "known_error": "In our tests on 21 metals, its reflectance near 633 nm missed the measured one by 4 percentage points in the median, but by 19 to 28 in copper, TiN and AuAl₂, and in an earlier test by 38 in VN."}, "notes": ["The spectrum is that of independent particles, without local fields or spin–orbit coupling. The free electrons' damping isn't calculated, but taken as 0.1 eV. The transitions between bands are smeared by 0.1 eV, and their lifetimes, which would smooth peaks and dips, are left out.", "A reflectance is a flat surface's at normal incidence, and the colour is that of its mirror reflection in daylight. They and ε are means over polarisations. The film is free-standing and has that mean ε, and the sunlight is AM1.5G. The sphere is far smaller than the wavelength, and a value for a range is a mean over photon energy.", "The 4f electrons of Dy are held in the core, so every transition from or to them is missing.", "The lowest plasmon is taken as the first energy at which ε₁ rises through zero with an ε₂ under 2, or under 5 if that zero is sharp. The strongest peak of energy loss can lie far higher. Over 8 eV ε₁ often grazes zero, so the plasmon can be many eV wide, and another zero could have counted. Its energy hasn't been tested against measurement.", "The remaining notes are on the crystal's structure and ground state.", "Dy is calculated as trivalent, with its 4f electrons held in the core, so their moment and levels are left out. Its PAW file is pslibrary's, regenerated with an added f projector that was set by agreement with VASP."], "values": {"unscreened_plasma_energy_of_free_electrons_eV": 2.22, "least_unscreened_plasma_energy_over_polarisations_eV": 1.81, "polarisation_of_plasmon_and_onset": "across c", "lowest_plasmon_eV": 22.7, "interband_onset_eV": null, "reflectance_percent": {"450 nm": 52, "550 nm": 56, "633 nm": 57, "650 nm": 57}, "permittivity_at_633_nm": {"ε1": 6.1, "ε2": 29}, "interband_ε2": {"0.5 eV": 35, "0.75 eV": 21, "1 eV": 29, "1.25 eV": 35, "1.5 eV": 31, "2 eV": 28, "3 eV": 18, "5 eV": 8.8}, "colour_CIELAB": {"L*": 80, "a*": -1, "b*": 3, "C*": 3}, "sunlight_absorbed_by_an_opaque_piece_percent": 44, "daylight_through_a_10_nm_film_percent": 17, "width_of_hyperbolic_range_eV": 0.0, "absorption_of_a_small_sphere_in_water_um2_per_um3": {"400 to 700 nm": 11, "700 to 1350 nm": 3.4}, "mean_interband_ε2_from_800_to_2500_nm": 29}, "structure": {"origin_choice": 2, "cell": {"a": 7.441, "c": 14.978}, "sites": [["Dy", "8b", 0, 0.25, 0.125], ["Ru", "32g", 0.1153, 0.1018, 0.4366], ["B", "32g", 0.1411, 0.0828, 0.2936]], "relaxed_in": "r²SCAN", "starting_structure": "a calculated one from the Materials Project"}, "ground_state": {"method": "r²SCAN", "program": "our DFT code", "energy_above_hull_meV_per_atom": 0, "magnetic_order_without_4f_moments": "none"}, "notes_on_the_results": {"notes": ["The free electrons' plasma energy is 2.22 eV (2.4 across c and 1.8 along c). The plasmon is given for light polarised across c, where the crystal conducts best. That polarisation's ε₁ first rises through zero at 0.58 eV, but with an ε₂ of 23 that is too damped to count as a plasmon. The lowest zero that is sharp, or has little loss, is the plasmon at 22.70 eV.", "Up to 8 eV, the mean ε₂ of the transitions between bands has a local peak of 36 at 1.2 eV. For light polarised across c, the ε₂ of the transitions between bands is already over 1 at 0.3 eV, the lowest energy that is looked at, so no onset is given. A clear window, in which it stays under 1 just above the plasmon, is looked for only where the plasmon lies under 5 eV.", "At 633 nm, depending on the polarisation, it reflects 55% across c and 60% along c, a contrast of 5 points.", "The absorption of a small sphere of it in water has no strong, clear peak between 0.5 and 5 eV, but rises to 47 μm² per μm³ by 5 eV. The sphere's plasmon needs ε₁ near −3.5 and a small ε₂.", "From 2.30 eV to 3.07 eV, ε₁ is negative for one polarisation and positive for another, and that is the widest of several such stretches. But to count as hyperbolic it has to be larger in size than ε₂ in both, and no such range is 0.05 eV wide. Within that stretch it comes nearest at 2.84 eV, where ε is 2.7 + 19i across c and −3.3 + 17i along c."]}, "run_times": {"this_property": ["Our DFT code, r²SCAN single point with independent-particle optics (36 atoms, 147 k-points, 410 bands, k·p interpolation between the k-points): 98 s on 16 vCPUs (AMD EPYC)."]}}